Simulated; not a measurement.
{"formula": "Ce8Sb2S15", "space_group": "I4_1cd", "property": "a calculation that gave no result", "of": "relaxed structure and ground state", "method": {"name": "HSE06+D3", "program": "dft", "in_general": "The crystal is relaxed with density functional theory in a plane-wave PAW code, using HSE06+D3, with spin. That is HSE06, a hybrid functional with a quarter of exact exchange at short range, with the D3(BJ) correction for dispersion forces. DFT starts from a learned potential's guess (PET-MAD or PET-OMat) where that lies near the starting structure, and from the starting structure too where the guess goes far. A few collinear magnetic orders are tried wherever a moment survives, and the relaxation keeps the starting symmetry unless such an order lowers it. All this is at 0 K, for perfectly ordered crystals, without zero-point energy, spin–orbit coupling or a Hubbard U. Here r²SCAN+rVV10 relaxes each crystal first and searches its magnetic orders. HSE06+D3 then relaxes it again on a coarser k-mesh, and its energy is corrected to the usual mesh by the change that r²SCAN+rVV10 shows between the two. That leaves an error of about 2 meV per atom in an insulator, and up to 20 in a metal. Where both functionals give a crystal no moments and a gap of over 0.15 eV, and r²SCAN+rVV10 shows that the coarser mesh displaces its structure, that is corrected in the same way. D3's coefficients go by a smooth count of each atom's neighbours, in which each is weighed by its distance against the two covalent radii. That can be far from the usual coordination number, which therefore doesn't show whether they are steady. In many salts of Tl⁺, In⁺, Ge²⁺ and Mo⁶⁺ the count falls enough, as the cell swells, for the coefficients to grow. That can give a false, swollen minimum, as in rock-salt TlCl, where Tl's six bonds count as fewer than three. Its volume comes out 19% above r²SCAN+rVV10's. A ground state's report says so where that may have happened."}, "notes": ["Its times may leave out other runs that it had begun."], "structure": {"relaxed_in": null, "starting_structure": "a measured one from the Crystallography Open Database", "before_relaxation": {"space_group": "I4_1cd", "cell": {"a": 15.787, "c": 19.799}, "sites": [["Ce", "16b", 0.0189, 0.1498, 0], ["Ce", "16b", 0.0196, 0.3455, 0.8804], ["Ce", "16b", 0.1383, 0.2067, 0.248], ["Ce", "16b", 0.1424, 0.3506, 0.0671], ["Sb", "16b", 0.1028, 0.2844, 0.6651], ["S", "8a", 0, 0, 0.0689], ["S", "16b", 0.0235, 0.1714, 0.3612], ["S", "16b", 0.0267, 0.3267, 0.5164], ["S", "16b", 0.0367, 0.3487, 0.1914], ["S", "16b", 0.038, 0.1475, 0.6945], ["S", "16b", 0.1569, 0.1666, 0.1011], ["S", "16b", 0.1589, 0.2464, 0.9411], ["S", "16b", 0.1606, 0.3267, 0.7778]]}}, "notes_on_the_results": {"notes": ["The electrons did not reach self-consistency."]}, "run_times": {"this_calculation": ["The learned potential PET-MAD, first guess at the structure, which DFT may not use (100 atoms): 19 s on 4 vCPUs (AMD EPYC).", "r²SCAN+rVV10 single point, with its SCF unconverged, 131 runs (100 atoms, spin-polarised): from 14 min (2×2×2 k-mesh, light settings) to 4.9 h (16 k-points) on 16 vCPUs, summing to 124 h.", "r²SCAN+rVV10 single point, 53 runs (100 atoms, spin-polarised): from 63 min to 13 h (both of those: 2×2×2 k-mesh, light settings) on 32 vCPUs, summing to 244 h.", "r²SCAN+rVV10 single point (100 atoms, 2×2×2 k-mesh, light settings): 6.5 min on 16 vCPUs (AMD EPYC).", "r²SCAN+rVV10 relaxation, with its SCF unconverged (100 atoms, 2×2×2 k-mesh, spin-polarised): 18 min on 16 vCPUs (AMD EPYC).", "r²SCAN+rVV10 relaxation (100 atoms, 2×2×2 k-mesh, spin-polarised, 7 steps): 4.9 h on 32 vCPUs (AMD EPYC).", "r²SCAN+rVV10 single point, out of memory, 40 runs (100 atoms, 2×2×2 k-mesh, spin-polarised, light settings): 1 to 6 s each on 32 vCPUs, summing to 1.7 min.", "HSE06+D3 single point, with its SCF unconverged, 8 runs (100 atoms, 1 k-point, spin-polarised): 4.9 to 25 min each on 32 vCPUs, summing to 85 min.", "PBEsol+U single point, with its SCF unconverged, 6 runs (100 atoms, 1 k-point, spin-polarised): 16 min to 4.2 h each on 16 vCPUs (Intel Xeon), summing to 7.3 h.", "Together these used 10131 vCPU-hours."]}}